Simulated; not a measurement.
{"step": "CH3* → CH2* + H*", "face": "Ru(0001)", "about": "Part of a network of reactions for the thermal atomic layer deposition of Ru on itself. The slab was cut from the crystal at rev-vdW-DF2's lattice (a = 2.711, c = 4.276 Å), and is 6.4 Å thick, with its lowest 50% of atoms held. In rev-vdW-DF2's tests of this slab with Cl, CO and an adatom, a finer k-mesh than the energies' moved an energy of adsorption by up to 0.01 eV (0.5%), a wider cell (where the site was the same) by 0.01 eV (0.6%), and more held layers by 0.07 eV (3.3%), where the percentages are of those energies' mean size.", "method": "Plane-wave PAW DFT in our DFT code. rev-vdW-DF2 made the structures and vibrations, from starts that learned potentials proposed, and r²SCAN+rVV10, optB88-vdW and RPBE are single points on those structures. optB88-vdW is close kin to rev-vdW-DF2, so their agreement shows little, and RPBE has no dispersion, so it binds large fragments too weakly. A star marks what is adsorbed. Each fragment is alone in its cell on a clean face, where a film that grows is crowded and rough. Energies are electronic, with no zero-point energy unless they say so. The slab is Ru64, with its lowest 32 atoms held, in a cell of 1.02 nm² by 22.5 Å, with a dipole correction. Its k-mesh is 2×2 shifted for structures and 3×3 shifted for energies, which are extrapolated from a Gaussian smearing of 0.2 eV. Each energy had a search for lower electronic states. rev-vdW-DF2's also tested for a magnet, and the other methods have spin only where it found one. Wavenumbers are with the slab held still, so by the reduced mass the stretch of a bond to one of its atoms is too low, by up to about half where that atom is much the lighter. Reactants and products are each at their lowest found, and apart, from runs that aren't among those timed here. Atoms count as bonded within 1.22 times the sum of their covalent radii plus 0.1 Å, and hollows of different stacking aren't told apart.", "search": "The learned potential PET-MAD began 18 scans and 40 guesses with the bonds half made, and refined the lowest, which it also tried at 24 other places. Another learned potential climbed from 32 copies of the lowest tops. DFT tried 2 of the lowest paths, and a lower one may exist. Moves between sites and conformers are taken to be faster than the step. One calculator jumped between all these structures, which is the likely cause of any warning on its trajectory's energy.", "known_errors": ["Against 15 barriers of small molecules on Ru, Rh, Ir and NiAl, derived from measurements (three are those of functionals that match molecular beams, one of them RPBE), the mean absolute error was 0.41 eV (46% of the mean size) in rev-vdW-DF2, 0.50 (55%) in r²SCAN+rVV10, 0.35 (39%) in optB88-vdW and 0.16 (18%) in RPBE. On average rev-vdW-DF2 put the 7 from the gas 0.56 eV (77%) too low, the 5 splittings on the surface 0.29 eV (31%) too low and the 3 recombinations 0.28 eV (22%) too high. In rev-vdW-DF2, 29 differences between them of over 0.2 eV (0.87 on average) were 58% off, and 86% had the right sign. So rev-vdW-DF2 missed our pass mark (0.2 eV and 25%, with differences under 50% off and 85% right in sign). RPBE met it. Trends between faces are barely tested. No measured case had a halogen, a precursor or a large ligand, or was on Mo or a silicide.", "A random 162 steps were searched again on PET-MAD alone, about three times as hard and from another seed. In rev-vdW-DF2 its top was over 0.1 eV lower (about 14% of a typical barrier) in 24, and that much higher in 11. Only 10 of the lower ones were converged saddles that lead to the products, and those were at most 0.5 eV lower.", "As a test of the program alone, VASP made r²SCAN+rVV10 single points on the same structures for 1099 steps of smaller fragments without spin. Its barriers differed from our DFT code's by a mean 0.004 eV (0.6% of their mean size), and by at most 0.03."], "outcome": "The top is a saddle that was converged on DFT's forces, with a negative curvature along its mode. DFT relaxations from its two sides gave the structures before and after it. Those could stop at 0.05 eV/Å, so either may be a shelf and no true minimum.", "top_above_the_reactants_eV": {"rev-vdW-DF2": 0.44, "r²SCAN+rVV10": 0.43, "optB88-vdW": 0.49, "RPBE": 0.48, "range": "0.06 eV, 13% of their mean size (0.06 eV without RPBE)"}, "reaction_energy_eV": {"rev-vdW-DF2": -0.19, "r²SCAN+rVV10": -0.24, "optB88-vdW": -0.13, "RPBE": -0.12, "range": "0.12 eV, 71% of their mean size (0.11 eV without RPBE)", "signs": "agree"}, "rates": {"about": "By transition-state theory, at kT/h over the highest in free energy of the top and the two sides, with no tunnelling, diffusion or count of equivalent paths. Where two fragments meet, a constant is per site, and is to be multiplied by both coverages. The adsorbate's atoms vibrate harmonically on a rigid slab, with imaginary modes and those under 50 cm⁻¹ raised to that, which understates the entropy of what is loosely bound.", "°C": [200, 300, 400], "forward": {"rev-vdW-DF2_zero_point_change_to_the_top_eV": -0.13, "rev-vdW-DF2_prefactor_over_the_top_at_300_°C_per_s": "5.5e+12", "log10_rate_constant_per_s": {"rev-vdW-DF2": [9.4, 10.0, 10.5], "r²SCAN+rVV10": [9.4, 10.0, 10.5], "optB88-vdW": [8.8, 9.6, 10.1], "RPBE": [8.9, 9.6, 10.1], "range": [0.6, 0.4, 0.4], "range_without_RPBE": [0.6, 0.4, 0.4]}}, "backward": {"rev-vdW-DF2_zero_point_change_to_the_top_eV": 0.01, "rev-vdW-DF2_prefactor_over_the_top_at_300_°C_per_s": "1.1e+13", "log10_rate_constant_per_s": {"rev-vdW-DF2": [6.2, 7.4, 8.3], "r²SCAN+rVV10": [5.7, 7.0, 7.9], "optB88-vdW": [6.3, 7.5, 8.4], "RPBE": [6.5, 7.7, 8.5], "range": [0.8, 0.7, 0.6], "range_without_RPBE": [0.6, 0.5, 0.5]}}}, "in_rev-vdW-DF2": {"apart": {"CH3*": "C to 3 Ru", "CH2*": "C to 3 Ru; H to 1 Ru", "H*": "H to 3 Ru"}, "along_the_path": {"before": {"eV_against_the_top_on_the_structures_mesh": -0.39, "parting_C1–H4_Å": 1.13, "bonded": "C to 3 Ru"}, "top": {"eV_against_the_top_on_the_structures_mesh": 0.0, "parting_C1–H4_Å": 1.59, "bonded": "C to 3 Ru; H to 1 Ru (×2)"}, "after": {"eV_against_the_top_on_the_structures_mesh": -0.59, "parting_C1–H4_Å": 3.15, "bonded": "C to 3 Ru; H to 1 Ru; H to 3 Ru"}}, "at_the_top": {"bonds_to_the_slab_Å": {"C1–Ru(s)": [2.11, 2.11, 2.21], "H3–Ru(s)": [1.9], "H4–Ru(s)": [1.67]}, "own_bonds_Å": {"C1–H2": 1.1, "C1–H3": 1.18}, "bader_charge_e": -0.39, "bader_charges_e": {"C1": -0.44, "H2": 0.09, "H3": 0.01, "H4": -0.05}, "work_function_eV": {"clean": 5.3, "with_it": 4.96}, "d_band_centre_of_the_bonded_atoms_when_clean_eV": -1.46, "largest_move_of_a_slab_atom_Å": 0.09, "wavenumbers_cm-1": "828i 280 344 364 502 535 747 937 1424 1828 2162 2952", "structure_Å": "C1 0.00 0.00 1.49; H2 -0.55 -0.10 2.44; H3 1.06 -0.39 1.84; H4 0.18 1.56 1.75; Ru(s) -1.31 -0.84 0.07; Ru(s) 0.07 1.57 0.08; Ru(s) 1.43 -0.83 0.03"}}, "run_times": ["a search for a fragment's poses with the learned potential PET-MAD (68 atoms): 67 s on 16 vCPUs (AMD EPYC).", "a search for a step's saddles with the learned potential PET-MAD (68 atoms): 354 s on 16 vCPUs (AMD EPYC).", "rev-vdW-DF2 search for a saddle and its ends in our DFT code, with the learned potential PET-MAD choosing the steps (68 atoms): 461 s on 16 vCPUs (AMD EPYC).", "rev-vdW-DF2 relaxation of a slab in our DFT code (64 atoms): 29 s on 16 vCPUs (AMD EPYC).", "rev-vdW-DF2 single point on a slab in our DFT code, with a search for lower electronic states, 3 runs (64 to 68 atoms): 16 to 310 s each on 16 vCPUs (AMD EPYC).", "r²SCAN+rVV10 single point on a slab in our DFT code, with a search for lower electronic states, 2 runs (64 to 68 atoms): 103 to 130 s each on 16 vCPUs (AMD EPYC).", "optB88-vdW single point on a slab in our DFT code, with a search for lower electronic states, 2 runs (64 to 68 atoms): 32 to 41 s each on 16 vCPUs (AMD EPYC).", "RPBE single point on a slab in our DFT code, with a search for lower electronic states, 2 runs (64 to 68 atoms): 24 to 40 s each on 16 vCPUs (AMD EPYC).", "searches for saddles and their ends with a learned potential, and not DFT (68 atoms): 14 s on one shared H100.", "rev-vdW-DF2 force constants of an adsorbate by finite differences in our DFT code (68 atoms): 229 s on 16 vCPUs (AMD EPYC)."]}